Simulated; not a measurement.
{"formula": "BaNiSn3", "space_group": "I4mm", "property": "electron–phonon coupling and superconductivity", "method": {"name": "Harmonic phonons and their coupling to the electrons by linear response in PBEsol, with spin–orbit coupling, and then the isotropic Eliashberg equations, with an assumed μ* of 0.13, the conventional value (arXiv:cond-mat/9604124), which we take at the phonons' root mean square energy", "program": "dft", "known_error": "In our tests on 11 heavy superconductors it gave 0.4 to 3.4 times the measured transition temperatures, and typically 0.8 times."}, "notes": ["The mesh of phonons stands for a supercell 14 Å wide. The electrons' smearing of 0.4 eV, with which the phonons were calculated, can hide a weak charge-density wave. For the sums over the Fermi surface, the phonons and their coupling were interpolated onto a much denser mesh.", "A transition temperature of zero means that none was found down to 0.1 K.", "It's in PBEsol since we don't run r²SCAN's linear response with spin–orbit coupling."], "caution": "Some of these results are doubtful; see the notes after them.", "values": {"electron_phonon_coupling_lambda": 0.27, "lambda_by_the_element_that_moves": {"Ba": 0.06, "Ni": 0.04, "Sn": 0.17}, "three_lowest_branches_share_of_lambda_percent": 25, "most_strongly_coupled_share_of_the_zone_that_gives_half_of_lambda_percent": 39, "superconducting_temperature_K": 0.0, "superconducting_temperature_at_other_mu_star_K": {"0.10": 0, "0.16": 0}, "superconducting_temperature_anisotropic_K": 0.0, "sommerfeld_coefficient_with_phonon_enhancement_mJ_per_K2_per_mol_of_formula_units": 5.4, "states_of_both_spins_at_fermi_level_per_eV_per_atom": 0.36, "plasma_energy_eV": 4.0, "root_mean_square_fermi_speed_1e6_m_per_s": 0.65, "coupling_weighted_logarithmic_mean_phonon_energy_meV": 12, "coupling_weighted_root_mean_square_phonon_energy_meV": 14, "lambda_times_mean_square_phonon_energy_meV2": 51, "phonon_energy_below_which_half_of_lambda_lies_meV": 12, "highest_phonon_energy_meV": 26}, "structure": {"cell": {"a": 4.833, "c": 10.971}, "sites": [["Ba", "2a", 0, 0, 0], ["Ni", "2a", 0, 0, 0.3417], ["Sn", "2a", 0, 0, 0.5739], ["Sn", "4b", 0, 0.5, 0.2512]], "relaxed_in": "r²SCAN", "starting_structure": "a calculated one from the Materials Project"}, "ground_state": {"method": "r²SCAN", "program": "dft", "energy_above_hull_meV_per_atom": 10, "magnetic_order": "none"}, "notes_on_the_results": {"notes": ["The values aren't for the structure given, but for the one to which it relaxes again in PBEsol without spin–orbit coupling, where its volume is 3.2% smaller.", "With an eighth of the points on the mesh for the Fermi surface, λ comes out within 1%. The full mesh's density of states is within 3% of the converged one. The phonons' own mesh wasn't refined. At q = (0.5, 0, 0.5) in the reciprocal axes of the cell that is given, where a distortion would double the primitive cell, the phonons are merely interpolated, so an instability there could be missed."]}, "run_times": {"this_property": ["PBEsol single point, 2 runs (5 atoms): 7 s (75 k-points) and 18 s (864 k-points) on 4 vCPUs (Intel Xeon).", "PBEsol relaxation (5 atoms, 288 k-points, 6 steps): 17 s on 4 vCPUs (Intel Xeon).", "PBEsol+SOC DFPT electron–phonon coupling with its ground state, Boltzmann resistivity and Eliashberg equations (5 atoms, 128 k-points, 16-point q-mesh, 3,456-point fine k- and q-mesh): 3.3 h on 60 vCPUs (Intel Xeon).", "Together these used 197 vCPU-hours."]}}